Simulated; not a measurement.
{"formula": "Sc2NiSi", "space_group": "Amm2", "property": "optical response and colour of a metal", "method": {"name": "r²SCAN", "program": "dft", "known_error": "In our tests on 21 metals, its reflectance near 633 nm missed the measured one by 4 percentage points in the median, but by 19 to 28 in copper, TiN and AuAl₂, and in an earlier test by 38 in VN."}, "notes": ["The spectrum is that of independent particles, without local fields or spin–orbit coupling. The free electrons' damping isn't calculated, but taken as 0.1 eV. The transitions between bands are smeared by 0.1 eV, and their lifetimes, which would smooth peaks and dips, are left out.", "A reflectance is a flat surface's at normal incidence, and the colour is that of its mirror reflection in daylight. They and ε are means over polarisations. The film is free-standing and has that mean ε, and the sunlight is AM1.5G. The sphere is far smaller than the wavelength, and a value for a range is a mean over photon energy.", "The lowest plasmon is taken as the first energy at which ε₁ rises through zero with an ε₂ under 2, or under 5 if that zero is sharp. The strongest peak of energy loss can lie far higher. Over 8 eV ε₁ often grazes zero, so the plasmon can be many eV wide, and another zero could have counted. Its energy hasn't been tested against measurement."], "structure": {"cell": {"a": 3.969, "b": 3.513, "c": 10.01}, "sites": [["Sc", "2a", 0, 0, 0], ["Sc", "2b", 0.5, 0, 0.2878], ["Ni", "2a", 0, 0, 0.7117], ["Si", "2b", 0.5, 0, 0.5739]], "relaxed_in": "r²SCAN", "starting_structure": "a calculated one from the Alexandria database"}, "values": {"unscreened_plasma_energy_of_free_electrons_eV": 3.37, "least_unscreened_plasma_energy_over_polarisations_eV": 1.39, "polarisation_of_plasmon_and_onset": "along b", "lowest_plasmon_eV": 15.04, "interband_onset_eV": null, "reflectance_percent": {"450 nm": 47, "550 nm": 50, "633 nm": 57, "650 nm": 57}, "permittivity_at_633_nm": {"ε1": -3.2, "ε2": 19}, "interband_ε2": {"0.5 eV": 26, "0.75 eV": 36, "1 eV": 45, "1.25 eV": 27, "1.5 eV": 24, "2 eV": 18, "3 eV": 10, "5 eV": 6.8}, "plasmonic_quality_−ε1/ε2_at_633_nm": 0.17, "colour_CIELAB": {"L*": 77, "a*": 3, "b*": 5, "C*": 6}, "sunlight_absorbed_by_an_opaque_piece_percent": 43, "daylight_through_a_10_nm_film_percent": 29, "width_of_hyperbolic_range_eV": 0.33, "absorption_of_a_small_sphere_in_water_um2_per_um3": {"400 to 700 nm": 20, "700 to 1350 nm": 5.2}, "mean_interband_ε2_from_800_to_2500_nm": 33}, "ground_state": {"method": "r²SCAN", "program": "dft", "energy_above_hull_meV_per_atom": 55, "magnetic_order": "none"}, "notes_on_the_results": {"notes": ["The free electrons' plasma energy is 3.37 eV (2.1 along a, 5.3 along b and 1.4 along c). The plasmon is given for light polarised along b, where the crystal conducts best. That polarisation's ε₁ first rises through zero at 3.20 eV, but with an ε₂ of 8.8 that is too damped to count as a plasmon. The lowest zero that is sharp, or has little loss, is the plasmon at 15.04 eV. By axis, the lowest plasmons are: none under 8 eV (a zero at 0.34 eV is too damped) along a, none under 8 eV (a zero at 3.20 eV is too damped) along b and 6.50 eV (a zero at 0.17 eV is too damped) along c.", "Up to 8 eV, the mean ε₂ of the transitions between bands has a local peak of 47 at 0.9 eV. For light polarised along b, the ε₂ of the transitions between bands is already over 1 at 0.3 eV, the lowest energy that is looked at, so no onset is given. A clear window, in which it stays under 1 just above the plasmon, is looked for only where the plasmon lies under 5 eV.", "The absorption of a small sphere of it in water has no strong, clear peak between 0.5 and 5 eV, but rises to 64 μm² per μm³ by 5 eV. The sphere's plasmon needs ε₁ near −3.5 and a small ε₂.", "From 0.3 eV, the lowest energy that is looked at, to 0.63 eV the crystal is hyperbolic: ε₁ is negative for one polarisation and positive for another, and in both larger in size than ε₂. The loss matters least at 0.30 eV, where ε is −10 + 34i along a, −225 + 117i along b and 37 + 12i along c. Its upper end is set by the negative ε₁, and just beyond it ε is −40 + 41i along b.", "The remaining notes are on the crystal's structure and ground state.", "Another structure of this formula, one from Alexandria in space group P2_1/m, lies 21 meV per atom below the crystal."]}, "run_times": {"this_property": ["r²SCAN single point with independent-particle optics (4 atoms, 864 k-points, 432-point k-mesh for the optics, 60 bands, k·p interpolation between the k-points): 44 s on 4 vCPUs (AMD EPYC)."]}}